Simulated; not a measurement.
{"formula": "NaBaLaCl6", "space_group": "P-31c", "property": "electric field gradients and quadrupole couplings", "method": {"name": "r²SCAN+rVV10", "program": "dft", "known_error": "In our tests on 74 crystals, 83 quadrupole couplings of various elements lay typically 10% from the measured ones, and within 25% four times in five, though small ones can be far off."}, "notes": ["The gradients are for atoms at rest. Vzz is the tensor's principal value of largest size. A coupling is the size of eQVzz/h, for the isotope's tabulated quadrupole moment Q (Stone, IAEA, INDC(NDS)-0833, 2021).", "The remaining notes are on the crystal's structure and ground state.", "The gap of a halide in r²SCAN+rVV10 is typically 25 to 35% too narrow, by our tests."], "caution": "Some of these results are doubtful; see the notes after them.", "structure": {"cell": {"a": 7.142, "c": 13.08}, "sites": [["Na", "2c", "1/3", "2/3", 0.25], ["Ba", "2b", 0, 0, 0], ["La", "2d", "2/3", "1/3", 0.25], ["Cl", "12i", -0.0025, 0.3549, 0.6312]], "relaxed_in": "r²SCAN+rVV10", "starting_structure": "a calculated one from the Alexandria database"}, "values": {"sites": {"Na": {"Vzz_1e21_V_per_m2": -0.011, "asymmetry": 0.0, "isotope": "23Na", "quadrupole_coupling_size_MHz": 0.028, "highest_NQR_line_MHz": 0.014}, "Ba": {"Vzz_1e21_V_per_m2": 1.12, "asymmetry": 0.0, "isotope": "137Ba", "quadrupole_coupling_size_MHz": 6.39, "highest_NQR_line_MHz": 3.2}, "La": {"Vzz_1e21_V_per_m2": 2.1, "asymmetry": 0.0, "isotope": "139La", "quadrupole_coupling_size_MHz": 10.4, "highest_NQR_line_MHz": 2.24}, "Cl": {"Vzz_1e21_V_per_m2": 2.59, "asymmetry": 0.95, "Vzz_axis": "at 73° to its shortest bond (to Na)", "isotope": "35Cl", "quadrupole_coupling_size_MHz": 5.11, "highest_NQR_line_MHz": 2.92}}}, "ground_state": {"method": "r²SCAN+rVV10", "program": "dft", "energy_above_hull_meV_per_atom": 106, "magnetic_order": "none"}, "notes_on_the_results": {"notes": ["By Löwdin's projections, Cl's p orbital along the axis of Vzz holds 1.79 electrons, and the two across it 1.87 each on average. These counts move charge from anions to cations, so they compare only between sites with like neighbours, and to about 0.03 electron. In our tests an imbalance of under 0.2 electron followed the gradient poorly.", "Where the asymmetry is near 1, Vzz's sign and axis say little."]}, "run_times": {"this_property": ["r²SCAN+rVV10 single point with electric field gradients (18 atoms, 75 k-points): 12 s on 16 vCPUs (Intel Xeon).", "r²SCAN+rVV10 single point (18 atoms, 75 k-points): 13 s on 16 vCPUs (Intel Xeon).", "Together these used 6.7 vCPU-minutes."]}}